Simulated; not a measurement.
{"formula": "Cs2AuTaSe4", "space_group": "Fddd", "property": "orbital make-up of the electronic states", "method": {"name": "r²SCAN+rVV10, with Löwdin's projections of the states", "program": "our DFT code", "known_error": "In our tests on 61 crystals, our DFT code and VASP agreed within 0.05 eV on a centre and 1 point on a share nine times in ten, but another choice of orbitals often changes a share by 10 to 60% of itself, and typically moves a centre by 0.1 eV, or by 0.3 for an early metal's d and 0.7 for a metal's p."}, "notes": ["Our DFT code projects the states on free atoms' orbitals, made orthogonal by Löwdin's method, and our own script averages over energy, so counts and shares are approximate.", "A shell's centre is the mean energy of the middle 80% of its filled states, over all its element's atoms, and its marks are the means around their 10% and 90% points. Its count includes its share of the bonds, so a formally empty shell has one too.", "Energies are from the valence-band top, and states are counted down to −12 eV, or −17 for Cs 5p, Ta 5d and Se 4p. A shell may have gaps between its marks, so its centre is a mean and needn't be a level. Weight in a distant band can pull a mark far out, and the centre too.", "The shares of the highest filled and the lowest empty state are means over any states that are degenerate with them. Those within 0.3 eV can differ, since a flatter band nearby can outweigh that state.", "The rest of the states lies in shells that aren't named, such as most elements' outer s, or in no orbital, as between the atoms. Most metals' empty p shells aren't projected on, so their neighbours' counts and shares take in part of that weight.", "The empty d shell of Cs isn't projected on, so the other atoms' shares take in part of that weight.", "The remaining notes are on the crystal's structure and ground state.", "The gap in r²SCAN+rVV10 is typically 20 to 30% too narrow, by our tests."], "structure": {"origin_choice": 2, "cell": {"a": 5.956, "b": 14.503, "c": 24.95}, "sites": [["Cs", "16g", 0.125, 0.125, 0.3027], ["Au", "8a", 0.125, 0.125, 0.125], ["Ta", "8b", 0.125, 0.125, 0.625], ["Se", "32h", 0.099, 0.2752, 0.8183]], "relaxed_in": "r²SCAN+rVV10", "starting_structure": "a calculated one from the Alexandria database"}, "values": {"filled_shells": {"Cs 5p": {"electrons_per_atom": 6.0, "centre_eV": -8.55, "lower_mark_eV": -8.7, "upper_mark_eV": -8.4}, "Au 5d": {"electrons_per_atom": 9.6, "centre_eV": -3.83, "lower_mark_eV": -4.9, "upper_mark_eV": -1.3}, "Ta 5d": {"electrons_per_atom": 3.8, "centre_eV": null, "lower_mark_eV": null, "upper_mark_eV": -1.6}, "Se 4p": {"electrons_per_atom": 4.7, "centre_eV": -2.49, "lower_mark_eV": -4.6, "upper_mark_eV": -0.7}}, "shares_within_0.3_eV_of_the_valence_band_top_percent": {"Se 4p": 78, "Au 5d": 15, "Ta 5d": 4, "the rest": 3}, "shares_within_0.3_eV_of_the_conduction_band_bottom_percent": {"Ta 5d": 56, "Se 4p": 26, "Au 5d": 2, "the rest": 16}, "shares_of_the_highest_filled_state_percent": {"Se 4p": 79, "Au 5d": 15, "Ta 5d": 4, "the rest": 2}, "shares_of_the_lowest_empty_state_percent": {"Ta 5d": 61, "Se 4p": 18, "Au 5d": 1, "the rest": 21}}, "ground_state": {"method": "r²SCAN+rVV10", "program": "our DFT code", "energy_above_hull_meV_per_atom": 8, "magnetic_order": "none"}, "notes_on_the_results": {"notes": ["Part of Ta 5d lies far down, among the s bands, which pull its lower mark down to −8.4 eV, and can pull its centre too, which comes out at −2.96 eV, so neither is given as a value.", "The highest energy at which Cs 5p holds most of the states is −8.40 eV, and the next band begins 2.55 eV above that.", "These states are calculated without spin–orbit coupling, which would split Au 5d, Cs 5p, Se 4p and Ta 5d."]}, "run_times": {"this_property": ["Our DFT code, r²SCAN+rVV10 single point with density of states (16 atoms, 5×5×5 k-mesh, 11×11×11 k-mesh for the density of states): 2.0 min on 16 vCPUs (Intel Xeon)."]}}